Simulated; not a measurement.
{"formula": "Y3FeSi3", "space_group": "C2/m", "property": "orbital make-up of the electronic states", "method": {"name": "r²SCAN, with Löwdin's projections of the states", "program": "our DFT code", "known_error": "In our tests on 61 crystals, our DFT code and VASP agreed within 0.05 eV on a centre and 1 point on a share nine times in ten, but another choice of orbitals often changes a share by 10 to 60% of itself, and typically moves a centre by 0.1 eV, or by 0.3 for an early metal's d and 0.7 for a metal's p."}, "notes": ["Our DFT code projects the states on free atoms' orbitals, made orthogonal by Löwdin's method, and our own script averages over energy, so counts and shares are approximate.", "A shell's centre is the mean energy of the middle 80% of its filled states, over all its element's atoms, and its marks are the means around their 10% and 90% points. Its count includes its share of the bonds, so a formally empty shell has one too.", "Energies are from the Fermi level, and states are counted down to −12 eV, or −17 for Y 4d and Si 3p. A shell may have gaps between its marks, so its centre is a mean and needn't be a level. Weight in a distant band can pull a mark far out, and the centre too.", "Densities of states are of both spins, and are converged to about 5%, except beside narrow peaks and in dips. Those at the Fermi level are averaged over about 0.1 eV, so beside a steep edge they take in its tail.", "The rest of the states lies in shells that aren't named, such as most elements' outer s, or in no orbital, as between the atoms. Most metals' empty p shells aren't projected on, so their neighbours' counts and shares take in part of that weight.", "The d shell of Y is wide enough to take in part of the neighbours' states, so its weight in the filled states and at the Fermi level can be too high.", "The remaining notes are on the crystal's structure and ground state.", "r²SCAN puts the magnetic metals Cr, Fe and Co too low in energy beside many of their compounds, so one that has been made can seem unstable, most of all where that element is among its competing phases.", "r²SCAN can give a metal moments that are too large, or that the real one lacks, and can choose the wrong order."], "caution": "The crystal's structure or ground state is in some doubt; see the notes after the results.", "values": {"filled_shells": {"Y 4d": {"electrons_per_atom": 2.2, "centre_eV": -2.1, "lower_mark_eV": -6.7, "upper_mark_eV": -0.2}, "Fe 3d": {"electrons_per_atom": 6.8, "centre_eV": -2.38, "lower_mark_eV": -3.9, "upper_mark_eV": -0.6}, "Si 3p": {"electrons_per_atom": 3.1, "centre_eV": -2.76, "lower_mark_eV": -5.4, "upper_mark_eV": -1.1}}, "states_at_the_fermi_level_per_eV_per_atom": 0.49, "mean_states_per_eV_per_atom_in_ranges_from_the_fermi_level": {"−1.5 to 0 eV": 0.65, "−0.3 to 0 eV": 0.76, "0 to 0.3 eV": 0.41, "0 to 1.5 eV": 0.53}, "shares_at_the_fermi_level_percent": {"Y 4d": 57, "Fe 3d": 21, "Si 3p": 14, "the rest": 8}, "states_at_the_fermi_level_per_eV_per_atom_of_its_element": {"Y 4d": 0.65, "Fe 3d": 0.72, "Si 3p": 0.16}}, "structure": {"cell": {"a": 10.549, "b": 4.2, "c": 13.608, "beta": 110.87}, "sites": [["Y", "4i", 0.0253, 0, 0.3787], ["Y", "4i", 0.1021, 0, 0.9212], ["Y", "4i", 0.2471, 0, 0.2273], ["Fe", "4i", 0.2553, 0, 0.59], ["Si", "4i", 0.359, 0, 0.4565], ["Si", "4i", 0.3877, 0, 0.9245], ["Si", "4i", 0.4499, 0, 0.7628]], "relaxed_in": "r²SCAN", "starting_structure": "a calculated one from the Alexandria database"}, "ground_state": {"method": "r²SCAN", "program": "our DFT code", "energy_above_hull_meV_per_atom": 18, "magnetic_order": "antiferromagnetic"}, "notes_on_the_results": {"notes": ["Within 1.5 eV of the Fermi level the density of states, per eV and atom and averaged over about 0.1 eV, is highest (0.78) at −0.90 eV. Within 1.5 eV of the Fermi level it is lowest (0.38) at +0.10 eV.", "The remaining notes are on the crystal's structure and ground state.", "In its magnetic order, a distortion shifts atoms by up to 0.02 Å, which is averaged out in the structure that is given."]}, "run_times": {"this_property": ["Our DFT code, r²SCAN single point with density of states (28 atoms, 105 k-points, 648-point k-mesh for the density of states, spin-polarised): 6.8 min on 16 vCPUs (AMD EPYC)."]}}